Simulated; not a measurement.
{"material": "amorphous Al₀.₇Zr₀.₃O₁.₆₅ on GaN", "family": "amorphous insulators on GaN and silicon carbide", "design": {"channel": "GaN", "host": "Al", "guest": "Zr", "share": 0.3, "nitrogen": 0}, "what": "one periodic stack of amorphous Al₀.₇Zr₀.₃O₁.₆₅ and GaN(0001), with two interfaces", "formula": "Al32Ga120Zr14H18N120O85", "method": "Quenched from the melt with the learned potential PET-MAD, and partly relaxed in r²SCAN with the channel's inner planes held. The barriers use this stack's line-up, HSE06 edges for the channel, and dielectric-dependent PBE0 edges for the vibrating glass. The channel is two mirrored halves, whose backs are capped with hydrogen and face each other across a gap.", "check_against_measurements": {"summary": "Barriers for holes were compared with 18 photoemission values from three groups, mostly of simple oxides on GaN. A change of insulator within one group's values was 0.63 eV off, against 1.03 eV for predicting no change, but among the metal oxides alone it was hardly better than predicting no change. Barriers for electrons failed the same check (1.6 eV off, no better than no change), and oxynitrides, the interface's own dipole and the other properties are unchecked.", "properties": {"barrier for holes": {"bar": "missed, with an error in a change of 0.63 eV, where 0.5 was allowed and predicting no change gives 1.03", "least_change_taken_as_resolved": "0.65 eV"}}, "failed": {"barrier for electrons": "an error in a change of 1.63 eV, against a bar of 0.50 and 1.60 for predicting no change"}}, "caveats": ["The hybrid's gaps of these glasses can miss those of real films by about 2 eV either way. Silica's is 9.9 eV against a measured 8.9 (Afanas'ev and Stesmans, 2000), and MgO's barriers on GaN are 2.3 eV for holes and 0.1 for electrons, against a measured 1.2 and 2.8 (Supardan and colleagues, 2019)."], "caution": "Some of these results are doubtful; see the notes after them.", "against_photoemission": "This very pair wasn't compared. In the check's Al₂O₃ on GaN, the insulator's conduction edge over the channel's valence edge is 0.13 eV above the median of 3 series of measurements (whose values span 0.8 eV), and the barrier for holes is within 0.1 eV of the median of 2 series of measurements (whose values span 0.8 eV). This design may miss by another amount.", "quench_ps": 13.8, "barriers_ev": {"electrons": 2.377, "holes": 1.34}, "r2scan_gap_at_one_k_point_ev": 2.126, "largest_force_left_ev_angstrom": 0.094, "structure_from_learned_potential": {"lattice_angstrom": [[9.567, 5.524, 0.0], [-9.567, 5.524, 0.0], [0.0, 0.0, 45.724]], "sites_fractional": [["Ga", 0.0085, 0.4979, 0.6146], ["Ga", 0.1798, 0.8392, 0.6158], ["Ga", 0.0072, 0.0044, 0.6094], ["Ga", 0.1709, 0.3352, 0.6118], ["Ga", 0.3438, 0.6655, 0.6192], ["Ga", 0.3359, 0.1724, 0.6121], ["Ga", 0.5059, 0.4994, 0.6089], ["Ga", 0.6763, 0.831, 0.6124], ["Ga", 0.5117, 0.0048, 0.6132], ["Ga", 0.6711, 0.3315, 0.6149], ["Ga", 0.8468, 0.6714, 0.6137], ["Ga", 0.8408, 0.1684, 0.6104], ["N", 0.1776, 0.6695, 0.6026], ["N", 0.3412, 0.0046, 0.6008], ["N", 0.1717, 0.1705, 0.5971], ["N", 0.3379, 0.5039, 0.5995], ["N", 0.5057, 0.8318, 0.6016], ["N", 0.5074, 0.3318, 0.5985], ["N", 0.6779, 0.666, 0.598], ["N", 0.8363, 0.9992, 0.598], ["N", 0.6731, 0.1696, 0.5985], ["N", 0.84, 0.4997, 0.6016], ["N", 0.0134, 0.8369, 0.599], ["N", 0.0058, 0.3368, 0.5978], ["Ga", 0.1689, 0.6673, 0.5584], ["Ga", 0.3336, 0.0001, 0.5573], ["Ga", 0.1675, 0.1677, 0.5555], ["Ga", 0.3329, 0.5014, 0.5568], ["Ga", 0.4998, 0.832, 0.5578], ["Ga", 0.5013, 0.3325, 0.5562], ["Ga", 0.6689, 0.6671, 0.556], ["Ga", 0.8329, 0.9996, 0.5558], ["Ga", 0.6669, 0.1673, 0.5564], ["Ga", 0.8339, 0.4995, 0.5577], ["Ga", 0.002, 0.8331, 0.5566], ["Ga", 0.0008, 0.3344, 0.556], ["N", 0.0, 0.5, 0.5428], ["N", 0.1667, 0.8333, 0.5428], ["N", 0.0, 0.0, 0.5428], ["N", 0.1667, 0.3333, 0.5428], ["N", 0.3333, 0.6667, 0.5428], ["N", 0.3333, 0.1667, 0.5428], ["N", 0.5, 0.5, 0.5428], ["N", 0.6667, 0.8333, 0.5428], ["N", 0.5, 0.0, 0.5428], ["N", 0.6667, 0.3333, 0.5428], ["N", 0.8333, 0.6667, 0.5428], ["N", 0.8333, 0.1667, 0.5428], ["Ga", 0.0, 0.5, 0.5], ["Ga", 0.1667, 0.8333, 0.5], ["Ga", 0.0, 0.0, 0.5], ["Ga", 0.1667, 0.3333, 0.5], ["Ga", 0.3333, 0.6667, 0.5], ["Ga", 0.3333, 0.1667, 0.5], ["Ga", 0.5, 0.5, 0.5], ["Ga", 0.6667, 0.8333, 0.5], ["Ga", 0.5, 0.0, 0.5], ["Ga", 0.6667, 0.3333, 0.5], ["Ga", 0.8333, 0.6667, 0.5], ["Ga", 0.8333, 0.1667, 0.5], ["N", 0.1667, 0.6667, 0.486], ["N", 0.3333, 1.0, 0.486], ["N", 0.1667, 0.1667, 0.486], ["N", 0.3333, 0.5, 0.486], ["N", 0.5, 0.8333, 0.486], ["N", 0.5, 0.3333, 0.486], ["N", 0.6667, 0.6667, 0.486], ["N", 0.8333, 1.0, 0.486], ["N", 0.6667, 0.1667, 0.486], ["N", 0.8333, 0.5, 0.486], ["N", 0.0, 0.8333, 0.486], ["N", 1.0, 0.3333, 0.486], ["Ga", 0.1667, 0.6667, 0.4432], ["Ga", 0.3333, 1.0, 0.4432], ["Ga", 0.1667, 0.1667, 0.4432], ["Ga", 0.3333, 0.5, 0.4432], ["Ga", 0.5, 0.8333, 0.4432], ["Ga", 0.5, 0.3333, 0.4432], ["Ga", 0.6667, 0.6667, 0.4432], ["Ga", 0.8333, 1.0, 0.4432], ["Ga", 0.6667, 0.1667, 0.4432], ["Ga", 0.8333, 0.5, 0.4432], ["Ga", 0.0, 0.8333, 0.4432], ["Ga", 1.0, 0.3333, 0.4432], ["N", 0.0, 0.5, 0.4292], ["N", 0.1667, 0.8333, 0.4292], ["N", 0.0, 0.0, 0.4292], ["N", 0.1667, 0.3333, 0.4292], ["N", 0.3333, 0.6667, 0.4292], ["N", 0.3333, 0.1667, 0.4292], ["N", 0.5, 0.5, 0.4292], ["N", 0.6667, 0.8333, 0.4292], ["N", 0.5, 0.0, 0.4292], ["N", 0.6667, 0.3333, 0.4292], ["N", 0.8333, 0.6667, 0.4292], ["N", 0.8333, 0.1667, 0.4292], ["Ga", 0.0, 0.5, 0.3864], ["Ga", 0.1667, 0.8333, 0.3864], ["Ga", 0.0, 0.0, 0.3864], ["Ga", 0.1667, 0.3333, 0.3864], ["Ga", 0.3333, 0.6667, 0.3864], ["Ga", 0.3333, 0.1667, 0.3864], ["Ga", 0.5, 0.5, 0.3864], ["Ga", 0.6667, 0.8333, 0.3864], ["Ga", 0.5, 0.0, 0.3864], ["Ga", 0.6667, 0.3333, 0.3864], ["Ga", 0.8333, 0.6667, 0.3864], ["Ga", 0.8333, 0.1667, 0.3864], ["N", 0.1667, 0.6667, 0.3724], ["N", 0.3333, 1.0, 0.3724], ["N", 0.1667, 0.1667, 0.3724], ["N", 0.3333, 0.5, 0.3724], ["N", 0.5, 0.8333, 0.3724], ["N", 0.5, 0.3333, 0.3724], ["N", 0.6667, 0.6667, 0.3724], ["N", 0.8333, 1.0, 0.3724], ["N", 0.6667, 0.1667, 0.3724], ["N", 0.8333, 0.5, 0.3724], ["N", 0.0, 0.8333, 0.3724], ["N", 1.0, 0.3333, 0.3724], ["H", 0.3333, 1.0, 0.3501], ["H", 0.1667, 0.1667, 0.3501], ["H", 0.3333, 0.5, 0.3501], ["H", 0.5, 0.8333, 0.3501], ["H", 0.6667, 0.6667, 0.3501], ["H", 0.6667, 0.1667, 0.3501], ["H", 0.8333, 0.5, 0.3501], ["H", 0.0, 0.8333, 0.3501], ["H", 1.0, 0.3333, 0.3501], ["Ga", 0.0031, 0.5018, 0.0022], ["Ga", 0.1629, 0.8296, 0.0013], ["Ga", 0.9933, 0.9929, 0.9973], ["Ga", 0.1639, 0.3308, 0.9979], ["Ga", 0.3308, 0.6658, 0.0007], ["Ga", 0.3295, 0.1661, 0.9999], ["Ga", 0.5004, 0.5021, 0.0014], ["Ga", 0.6645, 0.83, 0.9982], ["Ga", 0.4969, 0.9984, 0.0003], ["Ga", 0.664, 0.3348, 0.0032], ["Ga", 0.8354, 0.6642, 0.0021], ["Ga", 0.8295, 0.1695, 0.9966], ["N", 0.1683, 0.6685, 0.0159], ["N", 0.3309, 1.0, 0.0137], ["N", 0.1606, 0.1628, 0.0123], ["N", 0.3287, 0.4956, 0.0139], ["N", 0.5005, 0.8343, 0.0135], ["N", 0.4939, 0.3312, 0.0149], ["N", 0.6683, 0.6665, 0.0148], ["N", 0.8301, 0.0028, 0.0117], ["N", 0.6646, 0.1649, 0.0138], ["N", 0.8337, 0.4971, 0.0156], ["N", 0.9999, 0.8338, 0.0151], ["N", 0.9979, 0.3297, 0.0128], ["Ga", 0.1675, 0.6674, 0.0576], ["Ga", 0.3331, 0.0001, 0.0567], ["Ga", 0.1652, 0.1659, 0.0558], ["Ga", 0.3321, 0.4989, 0.0565], ["Ga", 0.5007, 0.8335, 0.0564], ["Ga", 0.4986, 0.333, 0.0573], ["Ga", 0.6671, 0.6672, 0.057], ["Ga", 0.8331, 0.0007, 0.0552], ["Ga", 0.6673, 0.1658, 0.0566], ["Ga", 0.8338, 0.5002, 0.0577], ["Ga", 0.0004, 0.8343, 0.0571], ["Ga", 0.9996, 0.3318, 0.0561], ["N", 0.0, 0.5, 0.0708], ["N", 0.1667, 0.8333, 0.0708], ["N", 0.0, 0.0, 0.0708], ["N", 0.1667, 0.3333, 0.0708], ["N", 0.3333, 0.6667, 0.0708], ["N", 0.3333, 0.1667, 0.0708], ["N", 0.5, 0.5, 0.0708], ["N", 0.6667, 0.8333, 0.0708], ["N", 0.5, 0.0, 0.0708], ["N", 0.6667, 0.3333, 0.0708], ["N", 0.8333, 0.6667, 0.0708], ["N", 0.8333, 0.1667, 0.0708], ["Ga", 0.0, 0.5, 0.1136], ["Ga", 0.1667, 0.8333, 0.1136], ["Ga", 0.0, 0.0, 0.1136], ["Ga", 0.1667, 0.3333, 0.1136], ["Ga", 0.3333, 0.6667, 0.1136], ["Ga", 0.3333, 0.1667, 0.1136], ["Ga", 0.5, 0.5, 0.1136], ["Ga", 0.6667, 0.8333, 0.1136], ["Ga", 0.5, 0.0, 0.1136], ["Ga", 0.6667, 0.3333, 0.1136], ["Ga", 0.8333, 0.6667, 0.1136], ["Ga", 0.8333, 0.1667, 0.1136], ["N", 0.1667, 0.6667, 0.1276], ["N", 0.3333, 1.0, 0.1276], ["N", 0.1667, 0.1667, 0.1276], ["N", 0.3333, 0.5, 0.1276], ["N", 0.5, 0.8333, 0.1276], ["N", 0.5, 0.3333, 0.1276], ["N", 0.6667, 0.6667, 0.1276], ["N", 0.8333, 1.0, 0.1276], ["N", 0.6667, 0.1667, 0.1276], ["N", 0.8333, 0.5, 0.1276], ["N", 0.0, 0.8333, 0.1276], ["N", 1.0, 0.3333, 0.1276], ["Ga", 0.1667, 0.6667, 0.1704], ["Ga", 0.3333, 1.0, 0.1704], ["Ga", 0.1667, 0.1667, 0.1704], ["Ga", 0.3333, 0.5, 0.1704], ["Ga", 0.5, 0.8333, 0.1704], ["Ga", 0.5, 0.3333, 0.1704], ["Ga", 0.6667, 0.6667, 0.1704], ["Ga", 0.8333, 1.0, 0.1704], ["Ga", 0.6667, 0.1667, 0.1704], ["Ga", 0.8333, 0.5, 0.1704], ["Ga", 0.0, 0.8333, 0.1704], ["Ga", 1.0, 0.3333, 0.1704], ["N", 0.0, 0.5, 0.1844], ["N", 0.1667, 0.8333, 0.1844], ["N", 0.0, 0.0, 0.1844], ["N", 0.1667, 0.3333, 0.1844], ["N", 0.3333, 0.6667, 0.1844], ["N", 0.3333, 0.1667, 0.1844], ["N", 0.5, 0.5, 0.1844], ["N", 0.6667, 0.8333, 0.1844], ["N", 0.5, 0.0, 0.1844], ["N", 0.6667, 0.3333, 0.1844], ["N", 0.8333, 0.6667, 0.1844], ["N", 0.8333, 0.1667, 0.1844], ["Ga", 0.0, 0.5, 0.2272], ["Ga", 0.1667, 0.8333, 0.2272], ["Ga", 0.0, 0.0, 0.2272], ["Ga", 0.1667, 0.3333, 0.2272], ["Ga", 0.3333, 0.6667, 0.2272], ["Ga", 0.3333, 0.1667, 0.2272], ["Ga", 0.5, 0.5, 0.2272], ["Ga", 0.6667, 0.8333, 0.2272], ["Ga", 0.5, 0.0, 0.2272], ["Ga", 0.6667, 0.3333, 0.2272], ["Ga", 0.8333, 0.6667, 0.2272], ["Ga", 0.8333, 0.1667, 0.2272], ["N", 0.1667, 0.6667, 0.2412], ["N", 0.3333, 1.0, 0.2412], ["N", 0.1667, 0.1667, 0.2412], ["N", 0.3333, 0.5, 0.2412], ["N", 0.5, 0.8333, 0.2412], ["N", 0.5, 0.3333, 0.2412], ["N", 0.6667, 0.6667, 0.2412], ["N", 0.8333, 1.0, 0.2412], ["N", 0.6667, 0.1667, 0.2412], ["N", 0.8333, 0.5, 0.2412], ["N", 0.0, 0.8333, 0.2412], ["N", 1.0, 0.3333, 0.2412], ["H", 0.3333, 1.0, 0.2635], ["H", 0.1667, 0.1667, 0.2635], ["H", 0.3333, 0.5, 0.2635], ["H", 0.5, 0.8333, 0.2635], ["H", 0.6667, 0.6667, 0.2635], ["H", 0.6667, 0.1667, 0.2635], ["H", 0.8333, 0.5, 0.2635], ["H", 0.0, 0.8333, 0.2635], ["H", 1.0, 0.3333, 0.2635], ["O", 0.0946, 0.7932, 0.7554], ["O", 0.8622, 0.06, 0.7402], ["O", 0.0276, 0.5622, 0.8576], ["Zr", 0.6106, 0.3833, 0.7756], ["O", 0.812, 0.2076, 0.9552], ["Zr", 0.0118, 0.3824, 0.9299], ["O", 0.9875, 0.7476, 0.9123], ["O", 0.3228, 0.0308, 0.746], ["Zr", 0.5662, 0.6103, 0.7367], ["O", 0.2358, 0.6794, 0.8204], ["Al", 0.3768, 0.7424, 0.7973], ["O", 0.3098, 0.1468, 0.9577], ["O", 0.6016, 0.0434, 0.7556], ["O", 0.5173, 0.8923, 0.8116], ["O", 0.9328, 0.5058, 0.9164], ["O", 0.2055, 0.5158, 0.9087], ["O", 0.0034, 0.0104, 0.6494], ["Zr", 0.5593, 0.3945, 0.9311], ["O", 0.1337, 0.3089, 0.6508], ["Al", 0.8759, 0.8528, 0.6664], ["Zr", 0.7957, 0.2223, 0.7355], ["Zr", 0.0781, 0.9359, 0.8909], ["Al", 0.3634, 0.9548, 0.8756], ["Al", 0.0034, 0.0534, 0.7196], ["O", 0.3372, 0.2964, 0.7065], ["O", 0.212, 0.394, 0.7846], ["O", 0.9539, 0.2858, 0.8914], ["O", 0.4414, 0.127, 0.8546], ["Al", 0.7061, 0.9201, 0.7155], ["Al", 0.6288, 0.8075, 0.8168], ["O", 0.3862, 0.6624, 0.6603], ["Zr", 0.8937, 0.3423, 0.8563], ["O", 0.4239, 0.1275, 0.693], ["O", 0.3367, 0.7827, 0.7619], ["O", 0.3991, 0.8759, 0.7068], ["Zr", 0.2283, 0.5899, 0.8649], ["O", 0.1726, 0.8268, 0.9602], ["O", 0.1542, 0.3174, 0.9557], ["O", 0.1608, 0.1317, 0.7465], ["O", 0.3004, 0.4851, 0.8456], ["O", 0.5838, 0.2302, 0.9131], ["Al", 0.1458, 0.1634, 0.6691], ["O", 0.315, 0.2085, 0.6509], ["O", 0.2865, 0.9695, 0.9087], ["O", 0.3453, 0.663, 0.9617], ["O", 0.8542, 0.8739, 0.8963], ["O", 0.1321, 0.029, 0.6967], ["Al", 0.3867, 0.9681, 0.6764], ["Al", 0.0113, 0.66, 0.9438], ["O", 0.7026, 0.7929, 0.6513], ["O", 0.5076, 0.4964, 0.6486], ["O", 0.644, 0.3265, 0.9635], ["O", 0.9969, 0.7174, 0.8131], ["O", 0.3479, 0.5542, 0.7241], ["Al", 0.3937, 0.1678, 0.8197], ["O", 0.7664, 0.9744, 0.8008], ["O", 0.4878, 0.0289, 0.9591], ["O", 0.9062, 0.715, 0.6534], ["Al", 0.9122, 0.7239, 0.7461], ["O", 0.5341, 0.0264, 0.6533], ["O", 0.6681, 0.8156, 0.7499], ["Zr", 0.2304, 0.3556, 0.7405], ["Al", 0.5466, 0.8524, 0.8818], ["O", 0.7128, 0.1752, 0.8425], ["Al", 0.2898, 0.1204, 0.7172], ["O", 0.8429, 0.2435, 0.7804], ["O", 0.1963, 0.8967, 0.8584], ["O", 0.0391, 0.5301, 0.9631], ["O", 0.8195, 0.6539, 0.8613], ["Al", 0.5523, 0.6521, 0.6701], ["O", 0.2175, 0.0192, 0.8036], ["O", 0.4165, 0.3349, 0.8126], ["O", 0.5553, 0.0161, 0.8864], ["Al", 0.7016, 0.1754, 0.6718], ["Zr", 0.3941, 0.5732, 0.9322], ["Al", 0.0983, 0.8878, 0.8284], ["Al", 0.6072, 0.1946, 0.8743], ["O", 0.5181, 0.718, 0.9058], ["O", 0.3674, 0.7905, 0.8713], ["O", 0.8522, 0.9018, 0.7012], ["O", 0.5066, 0.5022, 0.9613], ["O", 0.669, 0.8021, 0.9592], ["O", 0.1739, 0.6468, 0.7102], ["Zr", 0.4938, 0.3417, 0.6771], ["Al", 0.0555, 0.5894, 0.8147], ["O", 0.7364, 0.604, 0.7554], ["O", 0.041, 0.3415, 0.743], ["O", 0.7063, 0.5637, 0.9136], ["O", 0.0527, 0.2096, 0.6972], ["O", 0.7468, 0.7406, 0.8177], ["Zr", 0.662, 0.0971, 0.8007], ["Al", 0.6424, 0.1826, 0.9453], ["O", 0.0603, 0.5513, 0.7749], ["O", 0.9882, 0.9302, 0.8482], ["O", 0.7471, 0.3834, 0.8726], ["O", 0.4679, 0.6447, 0.8001], ["Al", 0.8069, 0.8144, 0.8591], ["O", 0.6476, 0.3049, 0.6562], ["Al", 0.1577, 0.9776, 0.7659], ["O", 0.6887, 0.0622, 0.7017], ["Al", 0.3534, 0.4552, 0.8112], ["O", 0.2197, 0.8426, 0.658], ["O", 0.8682, 0.6623, 0.9627], ["O", 0.3735, 0.3684, 0.917], ["Al", 0.8136, 0.6296, 0.8231], ["O", 0.5284, 0.182, 0.796], ["O", 0.7529, 0.4703, 0.8065], ["Al", 0.2274, 0.227, 0.9351], ["Al", 0.8207, 0.9361, 0.769], ["Zr", 0.0425, 0.6619, 0.6797], ["O", 0.9342, 0.6739, 0.7108], ["O", 0.1313, 0.1135, 0.908], ["Al", 0.0322, 0.3758, 0.7815], ["O", 0.4563, 0.4251, 0.7572], ["O", 0.5572, 0.7581, 0.7013], ["O", 0.6562, 0.8388, 0.8554], ["O", 0.9673, 0.9544, 0.9582], ["Al", 0.9911, 0.3092, 0.6723], ["Al", 0.3144, 0.987, 0.9458], ["Al", 0.4297, 0.9516, 0.7431], ["O", 0.0253, 0.4926, 0.6557], ["O", 0.013, 0.4042, 0.8193], ["Al", 0.1592, 0.6793, 0.7489], ["O", 0.8579, 0.3159, 0.6951], ["Al", 0.362, 0.6955, 0.7005], ["Al", 0.8429, 0.5617, 0.891], ["O", 0.6829, 0.3203, 0.7431], ["Zr", 0.8158, 0.7918, 0.9371], ["O", 0.5933, 0.5457, 0.697], ["O", 0.9539, 0.8969, 0.7601], ["O", 0.8413, 0.1865, 0.6499]]}, "structure_after_r2scan": {"lattice_angstrom": [[9.567, 5.524, 0.0], [-9.567, 5.524, 0.0], [0.0, 0.0, 45.724]], "sites_fractional": [["Ga", 0.0039, 0.4972, 0.6149], ["Ga", 0.1754, 0.8378, 0.6162], ["Ga", 0.0031, 0.0029, 0.6097], ["Ga", 0.1662, 0.3343, 0.6122], ["Ga", 0.3387, 0.6642, 0.6192], ["Ga", 0.331, 0.1718, 0.6127], ["Ga", 0.5018, 0.4988, 0.6095], ["Ga", 0.6714, 0.8301, 0.6126], ["Ga", 0.5068, 0.0036, 0.6136], ["Ga", 0.6663, 0.3304, 0.6153], ["Ga", 0.8422, 0.6707, 0.6139], ["Ga", 0.8364, 0.1674, 0.6109], ["N", 0.1734, 0.6686, 0.6026], ["N", 0.3371, 0.004, 0.601], ["N", 0.1672, 0.1696, 0.5973], ["N", 0.3337, 0.5027, 0.5996], ["N", 0.5017, 0.8311, 0.6017], ["N", 0.5031, 0.3311, 0.5989], ["N", 0.674, 0.6656, 0.5982], ["N", 0.8322, 0.9983, 0.5982], ["N", 0.6687, 0.1687, 0.5987], ["N", 0.8357, 0.4991, 0.6018], ["N", 0.0095, 0.8358, 0.5993], ["N", 0.0013, 0.3358, 0.598], ["Ga", 0.1684, 0.6671, 0.5585], ["Ga", 0.3333, 0.0002, 0.5575], ["Ga", 0.1672, 0.1677, 0.5557], ["Ga", 0.3324, 0.5011, 0.557], ["Ga", 0.4993, 0.8321, 0.5579], ["Ga", 0.5008, 0.3323, 0.5565], ["Ga", 0.6686, 0.667, 0.5562], ["Ga", 0.8326, 0.9997, 0.556], ["Ga", 0.6665, 0.1673, 0.5566], ["Ga", 0.8334, 0.4995, 0.5579], ["Ga", 0.0018, 0.8331, 0.5568], ["Ga", 0.0004, 0.3343, 0.5562], ["N", 0.0, 0.5, 0.5428], ["N", 0.1667, 0.8333, 0.5428], ["N", 0.0, 0.0, 0.5428], ["N", 0.1667, 0.3333, 0.5428], ["N", 0.3333, 0.6667, 0.5428], ["N", 0.3333, 0.1667, 0.5428], ["N", 0.5, 0.5, 0.5428], ["N", 0.6667, 0.8333, 0.5428], ["N", 0.5, 0.0, 0.5428], ["N", 0.6667, 0.3333, 0.5428], ["N", 0.8333, 0.6667, 0.5428], ["N", 0.8333, 0.1667, 0.5428], ["Ga", 0.0, 0.5, 0.5], ["Ga", 0.1667, 0.8333, 0.5], ["Ga", 0.0, 0.0, 0.5], ["Ga", 0.1667, 0.3333, 0.5], ["Ga", 0.3333, 0.6667, 0.5], ["Ga", 0.3333, 0.1667, 0.5], ["Ga", 0.5, 0.5, 0.5], ["Ga", 0.6667, 0.8333, 0.5], ["Ga", 0.5, 0.0, 0.5], ["Ga", 0.6667, 0.3333, 0.5], ["Ga", 0.8333, 0.6667, 0.5], ["Ga", 0.8333, 0.1667, 0.5], ["N", 0.1667, 0.6667, 0.486], ["N", 0.3333, 1.0, 0.486], ["N", 0.1667, 0.1667, 0.486], ["N", 0.3333, 0.5, 0.486], ["N", 0.5, 0.8333, 0.486], ["N", 0.5, 0.3333, 0.486], ["N", 0.6667, 0.6667, 0.486], ["N", 0.8333, 1.0, 0.486], ["N", 0.6667, 0.1667, 0.486], ["N", 0.8333, 0.5, 0.486], ["N", 0.0, 0.8333, 0.486], ["N", 1.0, 0.3333, 0.486], ["Ga", 0.1667, 0.6667, 0.4432], ["Ga", 0.3333, 1.0, 0.4432], ["Ga", 0.1667, 0.1667, 0.4432], ["Ga", 0.3333, 0.5, 0.4432], ["Ga", 0.5, 0.8333, 0.4432], ["Ga", 0.5, 0.3333, 0.4432], ["Ga", 0.6667, 0.6667, 0.4432], ["Ga", 0.8333, 1.0, 0.4432], ["Ga", 0.6667, 0.1667, 0.4432], ["Ga", 0.8333, 0.5, 0.4432], ["Ga", 0.0, 0.8333, 0.4432], ["Ga", 1.0, 0.3333, 0.4432], ["N", 0.0, 0.5, 0.4292], ["N", 0.1667, 0.8333, 0.4292], ["N", 0.0, 0.0, 0.4292], ["N", 0.1667, 0.3333, 0.4292], ["N", 0.3333, 0.6667, 0.4292], ["N", 0.3333, 0.1667, 0.4292], ["N", 0.5, 0.5, 0.4292], ["N", 0.6667, 0.8333, 0.4292], ["N", 0.5, 0.0, 0.4292], ["N", 0.6667, 0.3333, 0.4292], ["N", 0.8333, 0.6667, 0.4292], ["N", 0.8333, 0.1667, 0.4292], ["Ga", 0.0, 0.5, 0.3864], ["Ga", 0.1667, 0.8333, 0.3864], ["Ga", 0.0, 0.0, 0.3864], ["Ga", 0.1667, 0.3333, 0.3864], ["Ga", 0.3333, 0.6667, 0.3864], ["Ga", 0.3333, 0.1667, 0.3864], ["Ga", 0.5, 0.5, 0.3864], ["Ga", 0.6667, 0.8333, 0.3864], ["Ga", 0.5, 0.0, 0.3864], ["Ga", 0.6667, 0.3333, 0.3864], ["Ga", 0.8333, 0.6667, 0.3864], ["Ga", 0.8333, 0.1667, 0.3864], ["N", 0.1667, 0.6667, 0.3724], ["N", 0.3333, 1.0, 0.3724], ["N", 0.1667, 0.1667, 0.3724], ["N", 0.3333, 0.5, 0.3724], ["N", 0.5, 0.8333, 0.3724], ["N", 0.5, 0.3333, 0.3724], ["N", 0.6667, 0.6667, 0.3724], ["N", 0.8333, 1.0, 0.3724], ["N", 0.6667, 0.1667, 0.3724], ["N", 0.8333, 0.5, 0.3724], ["N", 0.0, 0.8333, 0.3724], ["N", 1.0, 0.3333, 0.3724], ["H", 0.3333, 1.0, 0.3501], ["H", 0.1667, 0.1667, 0.3501], ["H", 0.3333, 0.5, 0.3501], ["H", 0.5, 0.8333, 0.3501], ["H", 0.6667, 0.6667, 0.3501], ["H", 0.6667, 0.1667, 0.3501], ["H", 0.8333, 0.5, 0.3501], ["H", 0.0, 0.8333, 0.3501], ["H", 1.0, 0.3333, 0.3501], ["Ga", 0.0021, 0.5025, 0.0022], ["Ga", 0.1619, 0.8298, 0.0012], ["Ga", 0.9924, 0.9933, 0.9973], ["Ga", 0.1634, 0.3317, 0.998], ["Ga", 0.3301, 0.6659, 0.0009], ["Ga", 0.3281, 0.1668, 0.9999], ["Ga", 0.4994, 0.5029, 0.0014], ["Ga", 0.6642, 0.831, 0.9987], ["Ga", 0.4955, 0.9991, 0.0003], ["Ga", 0.6629, 0.3358, 0.0032], ["Ga", 0.8346, 0.6651, 0.0022], ["Ga", 0.8284, 0.1704, 0.9968], ["N", 0.1674, 0.6689, 0.0158], ["N", 0.3298, 0.0005, 0.0137], ["N", 0.1598, 0.1636, 0.0124], ["N", 0.3282, 0.4962, 0.0141], ["N", 0.4994, 0.835, 0.0135], ["N", 0.4929, 0.3319, 0.0149], ["N", 0.6676, 0.6669, 0.0149], ["N", 0.8301, 0.0041, 0.012], ["N", 0.6633, 0.1656, 0.0138], ["N", 0.8329, 0.4978, 0.0156], ["N", 0.9995, 0.8346, 0.0151], ["N", 0.9974, 0.3307, 0.0128], ["Ga", 0.1673, 0.6675, 0.0576], ["Ga", 0.3329, 0.0002, 0.0566], ["Ga", 0.165, 0.166, 0.0557], ["Ga", 0.332, 0.4989, 0.0566], ["Ga", 0.5005, 0.8337, 0.0563], ["Ga", 0.4983, 0.333, 0.0572], ["Ga", 0.667, 0.6671, 0.057], ["Ga", 0.8331, 0.0009, 0.0553], ["Ga", 0.667, 0.1658, 0.0566], ["Ga", 0.8337, 0.5002, 0.0576], ["Ga", 0.0003, 0.8344, 0.057], ["Ga", 0.9996, 0.332, 0.056], ["N", 0.0, 0.5, 0.0708], ["N", 0.1667, 0.8333, 0.0708], ["N", 0.0, 0.0, 0.0708], ["N", 0.1667, 0.3333, 0.0708], ["N", 0.3333, 0.6667, 0.0708], ["N", 0.3333, 0.1667, 0.0708], ["N", 0.5, 0.5, 0.0708], ["N", 0.6667, 0.8333, 0.0708], ["N", 0.5, 0.0, 0.0708], ["N", 0.6667, 0.3333, 0.0708], ["N", 0.8333, 0.6667, 0.0708], ["N", 0.8333, 0.1667, 0.0708], ["Ga", 0.0, 0.5, 0.1136], ["Ga", 0.1667, 0.8333, 0.1136], ["Ga", 0.0, 0.0, 0.1136], ["Ga", 0.1667, 0.3333, 0.1136], ["Ga", 0.3333, 0.6667, 0.1136], ["Ga", 0.3333, 0.1667, 0.1136], ["Ga", 0.5, 0.5, 0.1136], ["Ga", 0.6667, 0.8333, 0.1136], ["Ga", 0.5, 0.0, 0.1136], ["Ga", 0.6667, 0.3333, 0.1136], ["Ga", 0.8333, 0.6667, 0.1136], ["Ga", 0.8333, 0.1667, 0.1136], ["N", 0.1667, 0.6667, 0.1276], ["N", 0.3333, 1.0, 0.1276], ["N", 0.1667, 0.1667, 0.1276], ["N", 0.3333, 0.5, 0.1276], ["N", 0.5, 0.8333, 0.1276], ["N", 0.5, 0.3333, 0.1276], ["N", 0.6667, 0.6667, 0.1276], ["N", 0.8333, 1.0, 0.1276], ["N", 0.6667, 0.1667, 0.1276], ["N", 0.8333, 0.5, 0.1276], ["N", 0.0, 0.8333, 0.1276], ["N", 1.0, 0.3333, 0.1276], ["Ga", 0.1667, 0.6667, 0.1704], ["Ga", 0.3333, 1.0, 0.1704], ["Ga", 0.1667, 0.1667, 0.1704], ["Ga", 0.3333, 0.5, 0.1704], ["Ga", 0.5, 0.8333, 0.1704], ["Ga", 0.5, 0.3333, 0.1704], ["Ga", 0.6667, 0.6667, 0.1704], ["Ga", 0.8333, 1.0, 0.1704], ["Ga", 0.6667, 0.1667, 0.1704], ["Ga", 0.8333, 0.5, 0.1704], ["Ga", 0.0, 0.8333, 0.1704], ["Ga", 1.0, 0.3333, 0.1704], ["N", 0.0, 0.5, 0.1844], ["N", 0.1667, 0.8333, 0.1844], ["N", 0.0, 0.0, 0.1844], ["N", 0.1667, 0.3333, 0.1844], ["N", 0.3333, 0.6667, 0.1844], ["N", 0.3333, 0.1667, 0.1844], ["N", 0.5, 0.5, 0.1844], ["N", 0.6667, 0.8333, 0.1844], ["N", 0.5, 0.0, 0.1844], ["N", 0.6667, 0.3333, 0.1844], ["N", 0.8333, 0.6667, 0.1844], ["N", 0.8333, 0.1667, 0.1844], ["Ga", 0.0, 0.5, 0.2272], ["Ga", 0.1667, 0.8333, 0.2272], ["Ga", 0.0, 0.0, 0.2272], ["Ga", 0.1667, 0.3333, 0.2272], ["Ga", 0.3333, 0.6667, 0.2272], ["Ga", 0.3333, 0.1667, 0.2272], ["Ga", 0.5, 0.5, 0.2272], ["Ga", 0.6667, 0.8333, 0.2272], ["Ga", 0.5, 0.0, 0.2272], ["Ga", 0.6667, 0.3333, 0.2272], ["Ga", 0.8333, 0.6667, 0.2272], ["Ga", 0.8333, 0.1667, 0.2272], ["N", 0.1667, 0.6667, 0.2412], ["N", 0.3333, 1.0, 0.2412], ["N", 0.1667, 0.1667, 0.2412], ["N", 0.3333, 0.5, 0.2412], ["N", 0.5, 0.8333, 0.2412], ["N", 0.5, 0.3333, 0.2412], ["N", 0.6667, 0.6667, 0.2412], ["N", 0.8333, 1.0, 0.2412], ["N", 0.6667, 0.1667, 0.2412], ["N", 0.8333, 0.5, 0.2412], ["N", 0.0, 0.8333, 0.2412], ["N", 1.0, 0.3333, 0.2412], ["H", 0.3333, 1.0, 0.2635], ["H", 0.1667, 0.1667, 0.2635], ["H", 0.3333, 0.5, 0.2635], ["H", 0.5, 0.8333, 0.2635], ["H", 0.6667, 0.6667, 0.2635], ["H", 0.6667, 0.1667, 0.2635], ["H", 0.8333, 0.5, 0.2635], ["H", 0.0, 0.8333, 0.2635], ["H", 1.0, 0.3333, 0.2635], ["O", 0.0835, 0.7931, 0.7557], ["O", 0.8517, 0.0599, 0.7405], ["O", 0.0142, 0.563, 0.8582], ["Zr", 0.5974, 0.383, 0.7763], ["O", 0.8086, 0.2095, 0.9557], ["Zr", 0.0059, 0.3829, 0.9298], ["O", 0.9844, 0.7504, 0.9122], ["O", 0.3113, 0.0301, 0.7463], ["Zr", 0.5551, 0.6121, 0.7373], ["O", 0.2243, 0.6802, 0.8209], ["Al", 0.3658, 0.7436, 0.798], ["O", 0.3043, 0.146, 0.9579], ["O", 0.59, 0.0432, 0.756], ["O", 0.5053, 0.8934, 0.8127], ["O", 0.9269, 0.5072, 0.9166], ["O", 0.1977, 0.5142, 0.9086], ["O", 0.9945, 0.0094, 0.6496], ["Zr", 0.5581, 0.398, 0.9309], ["O", 0.1249, 0.3082, 0.651], ["Al", 0.8659, 0.8524, 0.6668], ["Zr", 0.7853, 0.2233, 0.7361], ["Zr", 0.0714, 0.9403, 0.8909], ["Al", 0.3531, 0.9554, 0.8755], ["Al", 0.9927, 0.0542, 0.7198], ["O", 0.3289, 0.2962, 0.7071], ["O", 0.2019, 0.3948, 0.7853], ["O", 0.9376, 0.2833, 0.8919], ["O", 0.4304, 0.1293, 0.855], ["Al", 0.6953, 0.9208, 0.716], ["Al", 0.618, 0.8088, 0.8174], ["O", 0.3767, 0.6608, 0.6605], ["Zr", 0.8823, 0.3418, 0.8565], ["O", 0.4142, 0.127, 0.6934], ["O", 0.3253, 0.7832, 0.7625], ["O", 0.3879, 0.8751, 0.7072], ["Zr", 0.2158, 0.5895, 0.8652], ["O", 0.1698, 0.8269, 0.9602], ["O", 0.1531, 0.3189, 0.9559], ["O", 0.1491, 0.1306, 0.7468], ["O", 0.2925, 0.4879, 0.8462], ["O", 0.58, 0.2317, 0.9134], ["Al", 0.1361, 0.1625, 0.6693], ["O", 0.3061, 0.2085, 0.6512], ["O", 0.2785, 0.9726, 0.9086], ["O", 0.3387, 0.6578, 0.962], ["O", 0.8492, 0.8769, 0.8967], ["O", 0.1222, 0.0292, 0.697], ["Al", 0.3771, 0.9674, 0.6768], ["Al", 0.0069, 0.6606, 0.9435], ["O", 0.693, 0.7926, 0.6518], ["O", 0.5, 0.4967, 0.6491], ["O", 0.64, 0.3277, 0.9636], ["O", 0.9856, 0.7175, 0.8135], ["O", 0.336, 0.5547, 0.7246], ["Al", 0.3813, 0.1685, 0.82], ["O", 0.7538, 0.9749, 0.8012], ["O", 0.4838, 0.0304, 0.9592], ["O", 0.8966, 0.7147, 0.6538], ["Al", 0.9011, 0.7242, 0.7467], ["O", 0.5247, 0.0254, 0.6538], ["O", 0.6571, 0.817, 0.7503], ["Zr", 0.2213, 0.356, 0.7414], ["Al", 0.5351, 0.8524, 0.8823], ["O", 0.7013, 0.1763, 0.8426], ["Al", 0.2797, 0.1202, 0.7176], ["O", 0.8331, 0.2429, 0.781], ["O", 0.1865, 0.8976, 0.8584], ["O", 0.0336, 0.5298, 0.963], ["O", 0.8103, 0.6565, 0.8615], ["Al", 0.5423, 0.6516, 0.6707], ["O", 0.2067, 0.0206, 0.8038], ["O", 0.4061, 0.3363, 0.8133], ["O", 0.5435, 0.0163, 0.8862], ["Al", 0.6926, 0.1749, 0.6722], ["Zr", 0.3869, 0.5708, 0.9319], ["Al", 0.0874, 0.8883, 0.8286], ["Al", 0.5971, 0.1959, 0.8743], ["O", 0.5117, 0.7224, 0.907], ["O", 0.3547, 0.7889, 0.8723], ["O", 0.8417, 0.9018, 0.7016], ["O", 0.5017, 0.5019, 0.9614], ["O", 0.6676, 0.8037, 0.9598], ["O", 0.1625, 0.6466, 0.7106], ["Zr", 0.4852, 0.3422, 0.6777], ["Al", 0.044, 0.5899, 0.8151], ["O", 0.7248, 0.6057, 0.7558], ["O", 0.0317, 0.3407, 0.7436], ["O", 0.7049, 0.5687, 0.9141], ["O", 0.0419, 0.2083, 0.6972], ["O", 0.7359, 0.7421, 0.8182], ["Zr", 0.6495, 0.0973, 0.8008], ["Al", 0.639, 0.1842, 0.9453], ["O", 0.0493, 0.5511, 0.7753], ["O", 0.979, 0.9326, 0.8483], ["O", 0.738, 0.3854, 0.8727], ["O", 0.4572, 0.6463, 0.8007], ["Al", 0.798, 0.8169, 0.8596], ["O", 0.6387, 0.3036, 0.6566], ["Al", 0.1457, 0.9768, 0.7662], ["O", 0.6774, 0.0626, 0.7023], ["Al", 0.3438, 0.4571, 0.8119], ["O", 0.2106, 0.8411, 0.6584], ["O", 0.8653, 0.6635, 0.9629], ["O", 0.3711, 0.3689, 0.917], ["Al", 0.8022, 0.6309, 0.8234], ["O", 0.5151, 0.1821, 0.7963], ["O", 0.7389, 0.4703, 0.8071], ["Al", 0.2246, 0.2277, 0.9349], ["Al", 0.8095, 0.9368, 0.7695], ["Zr", 0.0306, 0.6595, 0.6802], ["O", 0.9228, 0.6721, 0.7113], ["O", 0.1266, 0.1193, 0.9075], ["Al", 0.0217, 0.3756, 0.7819], ["O", 0.4442, 0.4274, 0.758], ["O", 0.5465, 0.7582, 0.7018], ["O", 0.6461, 0.8394, 0.8561], ["O", 0.9669, 0.955, 0.9583], ["Al", 0.9815, 0.3082, 0.6727], ["Al", 0.3097, 0.9878, 0.9456], ["Al", 0.4182, 0.9511, 0.7434], ["O", 0.0153, 0.4911, 0.656], ["O", 0.0036, 0.4059, 0.8198], ["Al", 0.1478, 0.679, 0.7493], ["O", 0.849, 0.3157, 0.6955], ["Al", 0.3507, 0.6948, 0.7008], ["Al", 0.8405, 0.5662, 0.8907], ["O", 0.6734, 0.321, 0.7441], ["Zr", 0.812, 0.7929, 0.9372], ["O", 0.5806, 0.5449, 0.6977], ["O", 0.9419, 0.896, 0.7613], ["O", 0.8319, 0.1855, 0.6503]]}, "definitions": "The barrier for holes is the channel's valence edge less the insulator's, and that for electrons is the insulator's conduction edge less the channel's. By our own rule, the glass's valence edge passes over one filled level for every 20 anions, which in oxides usually puts it 0.2 to 0.7 eV under the highest, and with nitrogen can put it further. Its conduction edge passes over up to as many empty levels that are spread over fewer than ten atoms.", "notes_on_the_results": {"known_limit": "Against 12 measured cases on GaN and SiC, ten of this method's conduction edges were within about 0.8 eV, as often high as low. MgO's was about 3 eV too low, and that of an oxide of Al and Ti 1.5 eV too high. So a change in the barrier for electrons between insulators was no better than predicting none. "}, "run_times": ["r²SCAN and HSE06 on the channel's crystal (4 atoms): 11 s on 16 vCPUs (Intel Xeon).", "melt, quench and vibrations of the glass with PET-MAD, 6 runs (114 atoms): 2,028 to 2,134 s each on 4 vCPUs (AMD EPYC).", "r²SCAN relaxation of the glass in the DFT code, 6 runs (114 atoms): 77 to 222 s each on 16 vCPUs (AMD EPYC, Intel Xeon).", "levels of the glass in the DFT code, once with HSE06 and twice with dielectric-dependent PBE0, 6 runs (114 atoms): 200 to 488 s each on 16 vCPUs (AMD EPYC, Intel Xeon).", "melt and quench of the insulator on the channel with PET-MAD, 10 runs (299 atoms): 721 to 2,574 s each on 16 vCPUs (AMD EPYC, Intel Xeon).", "r²SCAN relaxation of the stack in the DFT code, 10 runs (389 atoms): 317 to 561 s each on 16 vCPUs (AMD EPYC, Intel Xeon)."]}